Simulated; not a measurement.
{"material": "amorphous La₀.₈Nb₀.₂O₁.₇ on monolayer WS₂", "family": "amorphous insulators on monolayer channels", "design": {"channel": "WS2", "host": "La", "guest": "Nb", "share": 0.2, "nitrogen": 0}, "what": "one cell of amorphous La₀.₈Nb₀.₂O₁.₇", "formula": "La27Nb7O58", "method": "Quenched from the melt with the learned potential PET-MAD, which also gave the vibrations, and relaxed with its cell in r²SCAN (our DFT code). The gap with vibrations is from one snapshot, so its difference from the gap at rest is noisy. A gap is at Γ. It passes over one filled level for every 20 anions, and up to as many empty ones that are spread over fewer than ten atoms. The optical permittivity is from r²SCAN in VASP.", "check_against_measurements": {"summary": "This method failed its check, against 20 barriers for holes by photoemission on MoS₂ and WS₂ of one or more layers. A change of insulator was 1.31 eV off (root mean square), where 0.5 was allowed and predicting no change gives 1.28. The values were 1.0 eV off, and the worst, one each of TiO₂ and ZnO, 2.5 eV. Three changes of channel on silica were 0.95 eV off, against 0.57. Six conduction edges by internal photoemission were from 0.4 eV too low to 1.4 eV too high. These figures are from before hydrogen was tethered to the anions in the melt. The channel's gap, which the barrier for electrons subtracts, is unchecked, as are the density, the permittivity and the bonds.", "properties": {}}, "caveats": ["By our own rule, a cell is partly crystallised if its cations' strongest Bragg peak is over half a perfect crystal's. Glassy ones have 0.15 to 0.4 of it, and some lie between.", "The hybrid's gaps of these glasses can miss those of real films by about 2 eV either way. Silica's is 9.9 eV against a measured 8.9 (Afanas'ev and Stesmans, 2000)."], "quench_ps": 14.1, "partly_crystallised": false, "density_g_cm3": 5.5, "optical_permittivity_zz": 4.043, "gap_ev": {"r2scan": 4.0, "hse06": 5.057, "dielectric_dependent_pbe0": 5.789, "dielectric_dependent_pbe0_with_vibrations": 5.37}, "cations": {"La": {"anions_around": 6.444, "median_bond_angstrom": 2.476}, "Nb": {"anions_around": 5.429, "median_bond_angstrom": 1.942}}, "largest_force_left_ev_angstrom": 0.048, "structure_from_learned_potential": {"lattice_angstrom": [[11.681, 0.0, 0.0], [0.0, 11.681, 0.0], [0.0, 0.0, 11.681]], "sites_fractional": [["La", 0.8399, 0.0448, 0.8191], ["O", 0.946, 0.6979, 0.382], ["O", 0.9428, 0.5291, 0.6004], ["La", 0.0618, 0.528, 0.9828], ["Nb", 0.3132, 0.627, 0.4717], ["O", 0.1703, 0.1546, 0.0792], ["La", 0.8304, 0.6955, 0.5911], ["O", 0.9982, 0.3224, 0.0288], ["O", 0.7338, 0.7121, 0.0127], ["O", 0.9554, 0.2112, 0.7467], ["O", 0.7691, 0.8915, 0.6646], ["La", 0.8448, 0.3641, 0.6707], ["O", 0.3897, 0.828, 0.8752], ["O", 0.4979, 0.3119, 0.7861], ["Nb", 0.332, 0.0962, 0.7035], ["La", 0.2776, 0.287, 0.4717], ["O", 0.844, 0.069, 0.0274], ["La", 0.3289, 0.4614, 0.2185], ["La", 0.1076, 0.2061, 0.867], ["O", 0.3248, 0.4905, 0.5602], ["O", 0.4272, 0.3483, 0.3456], ["La", 0.5788, 0.8528, 0.7523], ["O", 0.3978, 0.1609, 0.5691], ["O", 0.1995, 0.6938, 0.5732], ["O", 0.8531, 0.029, 0.3872], ["O", 0.6658, 0.6239, 0.5166], ["O", 0.2114, 0.5784, 0.358], ["La", 0.1945, 0.9004, 0.4957], ["La", 0.1878, 0.8788, 0.8803], ["Nb", 0.1048, 0.2789, 0.1505], ["La", 0.6262, 0.4676, 0.3974], ["O", 0.1397, 0.4031, 0.8409], ["O", 0.5081, 0.6246, 0.8973], ["O", 0.6367, 0.2363, 0.3983], ["La", 0.5581, 0.498, 0.7202], ["O", 0.8367, 0.4571, 0.3162], ["O", 0.5649, 0.8324, 0.2018], ["La", 0.0117, 0.4755, 0.4123], ["La", 0.5324, 0.6732, 0.0944], ["La", 0.7947, 0.3127, 0.0002], ["O", 0.4948, 0.0417, 0.7317], ["O", 0.1785, 0.0963, 0.4602], ["O", 0.9765, 0.9028, 0.5218], ["La", 0.5453, 0.1347, 0.9033], ["O", 0.2056, 0.6789, 0.8455], ["O", 0.6619, 0.956, 0.8921], ["O", 0.1984, 0.1899, 0.6834], ["O", 0.8545, 0.5159, 0.0239], ["O", 0.7021, 0.2899, 0.1641], ["La", 0.3489, 0.3568, 0.9148], ["La", 0.8184, 0.2367, 0.3227], ["O", 0.324, 0.1395, 0.8637], ["O", 0.7899, 0.116, 0.6042], ["O", 0.9081, 0.301, 0.4873], ["O", 0.7685, 0.8268, 0.4347], ["O", 0.3414, 0.7897, 0.4127], ["O", 0.14, 0.858, 0.063], ["La", 0.7004, 0.9367, 0.092], ["Nb", 0.7883, 0.6123, 0.8925], ["La", 0.8393, 0.6243, 0.1976], ["La", 0.0124, 0.0057, 0.1118], ["O", 0.1166, 0.3673, 0.5464], ["O", 0.1616, 0.3425, 0.2919], ["O", 0.4572, 0.5954, 0.3931], ["O", 0.4484, 0.3495, 0.0837], ["O", 0.4398, 0.6976, 0.6779], ["O", 0.2034, 0.3999, 0.0727], ["O", 0.3496, 0.509, 0.791], ["O", 0.9353, 0.6373, 0.8418], ["O", 0.6602, 0.3841, 0.5945], ["O", 0.7057, 0.6767, 0.7629], ["La", 0.1878, 0.7375, 0.209], ["La", 0.5651, 0.7691, 0.387], ["La", 0.1557, 0.5161, 0.6819], ["Nb", 0.7608, 0.9775, 0.5215], ["O", 0.6434, 0.6095, 0.2496], ["O", 0.5668, 0.0785, 0.0893], ["O", 0.3413, 0.6404, 0.1276], ["O", 0.7243, 0.2029, 0.845], ["O", 0.038, 0.013, 0.8913], ["O", 0.9906, 0.1868, 0.2217], ["La", 0.0233, 0.156, 0.5551], ["La", 0.5267, 0.2193, 0.2209], ["O", 0.8731, 0.8614, 0.2079], ["La", 0.5911, 0.194, 0.5917], ["O", 0.7379, 0.4619, 0.8372], ["Nb", 0.9332, 0.8569, 0.3627], ["Nb", 0.3715, 0.6727, 0.8204], ["O", 0.6103, 0.9865, 0.5023], ["O", 0.084, 0.8924, 0.3109], ["O", 0.0468, 0.6077, 0.1616], ["O", 0.2585, 0.9549, 0.6866]]}, "structure_after_r2scan": {"lattice_angstrom": [[11.339, -0.14, -0.184], [-0.14, 11.763, 0.424], [-0.184, 0.424, 12.08]], "sites_fractional": [["La", 0.8468, 0.0497, 0.8145], ["O", 0.9518, 0.6949, 0.3483], ["O", 0.9672, 0.5141, 0.6207], ["La", 0.0508, 0.5357, 0.9731], ["Nb", 0.3203, 0.6246, 0.4748], ["O", 0.1911, 0.1754, 0.0651], ["La", 0.8514, 0.6774, 0.6364], ["O", 0.0024, 0.3274, 0.0245], ["O", 0.7042, 0.6909, 0.0057], ["O", 0.9652, 0.2212, 0.7351], ["O", 0.7971, 0.8767, 0.69], ["La", 0.8032, 0.3566, 0.671], ["O", 0.4236, 0.8153, 0.899], ["O", 0.4834, 0.3368, 0.8103], ["Nb", 0.3034, 0.0819, 0.666], ["La", 0.3054, 0.3131, 0.4555], ["O", 0.8525, 0.0935, 0.017], ["La", 0.3525, 0.4831, 0.2087], ["La", 0.1254, 0.2081, 0.8611], ["O", 0.3462, 0.4724, 0.5616], ["O", 0.4697, 0.3747, 0.3422], ["La", 0.5772, 0.8602, 0.7404], ["O", 0.3857, 0.1501, 0.5333], ["O", 0.2005, 0.6568, 0.5741], ["O", 0.872, 0.0145, 0.4021], ["O", 0.726, 0.5442, 0.5687], ["O", 0.2314, 0.5586, 0.3623], ["La", 0.1682, 0.8642, 0.5275], ["La", 0.22, 0.9088, 0.904], ["Nb", 0.1258, 0.2868, 0.1415], ["La", 0.6381, 0.4815, 0.4029], ["O", 0.1524, 0.4058, 0.8521], ["O", 0.4256, 0.5911, 0.9591], ["O", 0.6393, 0.1672, 0.3646], ["La", 0.5322, 0.4977, 0.683], ["O", 0.8237, 0.4672, 0.306], ["O", 0.559, 0.8803, 0.1934], ["La", 0.9821, 0.49, 0.4289], ["La", 0.5114, 0.7282, 0.0797], ["La", 0.7938, 0.3, 0.9954], ["O", 0.4773, 0.0443, 0.7017], ["O", 0.1769, 0.0587, 0.5414], ["O", 0.9573, 0.8496, 0.5352], ["La", 0.5318, 0.1505, 0.8573], ["O", 0.1986, 0.7047, 0.8598], ["O", 0.6634, 0.9686, 0.8836], ["O", 0.2125, 0.2221, 0.6747], ["O", 0.8409, 0.5069, 0.02], ["O", 0.7194, 0.2757, 0.1665], ["La", 0.3591, 0.4011, 0.9315], ["La", 0.8274, 0.2244, 0.3216], ["O", 0.3038, 0.0939, 0.8358], ["O", 0.8058, 0.0917, 0.5978], ["O", 0.8721, 0.3149, 0.4895], ["O", 0.7641, 0.8105, 0.4326], ["O", 0.3207, 0.7817, 0.4147], ["O", 0.1634, 0.8871, 0.0874], ["La", 0.6927, 0.9776, 0.0753], ["Nb", 0.7598, 0.5979, 0.8923], ["La", 0.8265, 0.6243, 0.1769], ["La", 0.0245, 0.0195, 0.1117], ["O", 0.1147, 0.3573, 0.5012], ["O", 0.2264, 0.3107, 0.2691], ["O", 0.4919, 0.6222, 0.4648], ["O", 0.4578, 0.3724, 0.0987], ["O", 0.4368, 0.7194, 0.6986], ["O", 0.2008, 0.4346, 0.0817], ["O", 0.342, 0.528, 0.7729], ["O", 0.9061, 0.64, 0.8354], ["O", 0.6098, 0.3417, 0.5836], ["O", 0.6734, 0.6688, 0.7654], ["La", 0.1687, 0.7423, 0.2263], ["La", 0.5604, 0.7951, 0.3673], ["La", 0.1674, 0.466, 0.6705], ["Nb", 0.7935, 0.9441, 0.5404], ["O", 0.6251, 0.6416, 0.2576], ["O", 0.5692, 0.1265, 0.0454], ["O", 0.3499, 0.6819, 0.1775], ["O", 0.7301, 0.2098, 0.8153], ["O", 0.0466, 0.0196, 0.9023], ["O", 0.0101, 0.1955, 0.2217], ["La", 0.0245, 0.1829, 0.5607], ["La", 0.5263, 0.2227, 0.2036], ["O", 0.865, 0.8826, 0.2004], ["La", 0.5888, 0.1512, 0.5455], ["O", 0.7201, 0.453, 0.836], ["Nb", 0.9169, 0.8531, 0.351], ["Nb", 0.3563, 0.6772, 0.8319], ["O", 0.6251, 0.9386, 0.5346], ["O", 0.0774, 0.8979, 0.3308], ["O", 0.0325, 0.6318, 0.1308], ["O", 0.2536, 0.9267, 0.6999]]}, "run_times": ["r²SCAN and HSE06 on the channel in our DFT code, 2 runs (3 to 12 atoms): 22 to 28 s each on 16 vCPUs (AMD EPYC, Intel Xeon).", "melt, quench and vibrations of the glass with PET-MAD, 6 runs (92 atoms): 1,123 to 1,785 s each on 4 vCPUs (AMD EPYC, Intel Xeon).", "r²SCAN relaxation of the glass in our DFT code, 6 runs (92 atoms): 192 to 1,268 s each on 16 vCPUs (AMD EPYC, Intel Xeon).", "levels of the glass in our DFT code, once with HSE06 and twice with dielectric-dependent PBE0, 6 runs (92 atoms): 231 to 415 s each on 16 vCPUs (AMD EPYC, Intel Xeon).", "melt and quench of the film with PET-MAD, 16 runs (120 atoms): 794 to 2,094 s each on 4 vCPUs (AMD EPYC, Intel Xeon).", "relaxation of the sheet on the film with PET-MAD and D3, 16 runs (156 atoms): 284 to 570 s each on 4 vCPUs (AMD EPYC, Intel Xeon).", "r²SCAN+rVV10 relaxation of the stack in our DFT code, 16 runs (156 atoms): 83 to 172 s each on 16 vCPUs (AMD EPYC, Intel Xeon)."]}